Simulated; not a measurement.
{"formula": "CaLaFeSnO6", "space_group": "Pc", "property": "piezoelectric response", "method": {"name": "r²SCAN+U (U = 2.5 eV on Fe), from the Berry phases and stresses of strained cells, the Born charges and the vibrations at Γ, at 0 K, with those charges from Berry phases, and with the electronic permittivity in HSE06, in its magnetic order", "program": "dft", "known_error": "In our tests of r²SCAN on three crystals like wurtzite, d₃₃ was 2 to 20% from the measured one, and a soft crystal's coefficients, or those whose electrons' and atoms' parts largely cancel, can be much further off; none of those tests was on a magnet."}, "notes": ["Perturbation theory here doesn't take r²SCAN with spin, so the electronic permittivity, on which k² and g rest in part, is HSE06's. In our tests HSE06's electronic permittivity was 5% below the measured one in MnO, and 7 to 25% below PBEsol+U's in four oxides.", "The coefficients are the independent ones of one domain, in Voigt's notation, with x along a and y in the plane of a and b. e is for a held strain, and d for a free crystal. Both change sign in the inverted crystal.", "The values leave out spin–orbit coupling.", "The remaining notes are on the crystal's structure and ground state.", "In our tests on oxides, the gap in r²SCAN with a U missed measured ones by 0.5 eV on average, and was about as often too wide as too narrow.", "r²SCAN+U can choose the wrong magnetic order, or give one to a crystal that really has none."], "values": {"largest_longitudinal_e_C_per_m2": 0.21, "largest_longitudinal_d_pC_per_N": 1.6, "largest_shear_d_pC_per_N": 2.6, "size_of_hydrostatic_d_pC_per_N": 0.5, "largest_longitudinal_g_mV_m_per_N": 8.2, "largest_thickness_coupling_k2_percent": 0.1, "largest_shear_thickness_coupling_k2_percent": 0.3, "largest_clamped_film_e31f_C_per_m2": 0.36, "largest_harvesting_figure_GPa": 0.64, "e_C_per_m2": {"e11": 0.12, "e12": -0.28, "e13": -0.07, "e15": -0.1, "e24": 0.07, "e26": -0.06, "e31": -0.04, "e32": 0.04, "e33": 0.03, "e35": 0.16}, "d_pC_per_N": {"d11": 1.2, "d12": -1.5, "d13": -0.2, "d15": -1.1, "d24": 0.8, "d26": -0.8, "d31": -0.3, "d32": 0.2, "d33": 0.2, "d35": 1.9}, "elastic_constants_GPa": {"C11": 281, "C12": 124, "C13": 123, "C22": 267, "C23": 116, "C33": 271, "C44": 97.3, "C55": 83.9, "C66": 75.4, "C15": 2.0, "C25": 3.1, "C35": -4.3, "C46": 3.8}}, "structure": {"cell": {"a": 5.551, "b": 5.66, "c": 9.651, "beta": 124.93}, "sites": [["Ca", "2a", 0, 0.2006, 0], ["La", "2a", 0.477, 0.2898, 0.4995], ["Fe", "2a", 0.2374, 0.2495, 0.7507], ["Sn", "2a", 0.7356, 0.2498, 0.2487], ["O", "2a", 0.0765, 0.0383, 0.296], ["O", "2a", 0.3889, 0.4566, 0.2002], ["O", "2a", 0.48, 0.0425, 0.7035], ["O", "2a", 0.5799, 0.2753, 0.9974], ["O", "2a", 0.9038, 0.2201, 0.5017], ["O", "2a", 0.9914, 0.4534, 0.7988]], "relaxed_in": "r²SCAN+U (U = 2.5 eV on Fe)", "starting_structure": "a calculated one from the Materials Project"}, "ground_state": {"method": "r²SCAN+U", "program": "dft", "energy_above_hull_meV_per_atom": 30, "magnetic_order": "antiferromagnetic"}, "notes_on_the_results": {"notes": ["The longitudinal e is largest in size along (x, y, z) = (−0.83, 0.00, 0.56), at −0.21 C/m². Of that, −0.01 comes from the electrons with the atoms held, and −0.20 from the atoms' shifts, to which the vibration at 164 cm⁻¹ (42% Ca, 25% Fe, 12% O and 12% Sn, by kinetic energy) gives −0.23.", "A plate's most nearly longitudinal thickness vibration has a coupling k² of up to 0.1%, with the plate's normal along (x, y, z) = (−0.85, 0.00, 0.53). Along it, the static permittivity with the cell held is 22.7, and the stiffness against stretching is 284 GPa. A shear thickness vibration's k² is up to 0.3%, with the normal along (x, y, z) = (−0.73, 0.54, 0.42). Its motion is along (x, y, z) = (0.54, 0.84, −0.11), with an e of 0.20 C/m² in size and a stiffness at zero field of 77.7 GPa. The static permittivity along that normal is 22.4.", "In a film that its substrate holds in the plane, the transverse coefficient e₃₁,f, which is the charge on its faces for a stretch in the plane, is up to 0.36 C/m² in size, with the film's normal along (x, y, z) = (−0.93, 0.00, 0.38). With that normal, e₃₁,f is +0.36 C/m² for a stretch along (x, y, z) = (0.00, 1.00, 0.00), against +0.24 for one across that. Of the +0.36, −0.04 comes from the electrons with the atoms held, and +0.40 from the atoms' shifts. The harvesting figure e₃₁,f²/ε is up to 0.64 GPa, with the normal along (x, y, z) = (−0.94, 0.00, 0.34), where the film's relative permittivity is 22.2.", "In size, the largest longitudinal d is 1.6 pC/N, along (x, y, z) = (−0.87, 0.00, 0.49). The largest voltage coefficient g of a plate with electrodes on its faces, which is d over the free crystal's permittivity, both along its normal, is 8.2 mV m/N, along (x, y, z) = (−0.89, 0.00, 0.46). The largest shear coefficient of any cut is 2.6 pC/N in size, with the field along (x, y, z) = (−0.76, 0.54, 0.37), and the shear in a plane that contains the field. The hydrostatic coefficient, which is the polarisation that an equal pressure on all sides gives, is 0.5 pC/N in size.", "For comparison, the crystal was relaxed again and calculated wholly in PBEsol, with a U of 3.5 eV on Fe. Its volume there is 0.8% smaller. Its gap on the k-mesh is then 2.13 eV. That gives a largest longitudinal e of 0.19 C/m² and d of 1.8 pC/N. That relaxation, and any run in PBEsol with phonons or Berry phases, count in this record's times, but not in its values."]}, "run_times": {"this_property": ["r²SCAN+U finite-difference Γ-point phonons with their ground state (40 atoms, 32 k-points, spin-polarised): 51 min on 16 vCPUs (AMD EPYC).", "r²SCAN+U single point with Berry-phase polarisation, 48 runs (40 atoms, 48 k-points, spin-polarised): 2.0 to 13 min each on 4 vCPUs, summing to 3.7 h.", "r²SCAN+U single point with Berry-phase polarisation, 19 runs (40 atoms, 48 k-points, spin-polarised): 32 s to 2.3 min each on 16 vCPUs, summing to 22 min.", "r²SCAN+U single point with Berry-phase polarisation, 3 runs (40 atoms, 48 k-points, spin-polarised): 5 s each on one H100 GPU, summing to 16 s.", "HSE06 single point (40 atoms, 12 k-points, spin-polarised): 2.0 min on 16 vCPUs (AMD EPYC).", "HSE06 DFPT permittivity and Born charges with their ground state (40 atoms, 12 k-points, further k-points of its own for the field's response, spin-polarised): 11 min on 32 vCPUs (AMD EPYC).", "PBEsol+U single point, 2 runs (40 atoms, spin-polarised): 29 s (16 k-points) and 4.2 min (75 k-points) on 4 vCPUs (AMD EPYC).", "PBEsol+U relaxation (40 atoms, 16 k-points, spin-polarised, 5 steps): 77 s on 4 vCPUs (Intel Xeon 6975P-C).", "PBEsol+U single point with band energies (40 atoms, 75 k-points, bands at 69 k-points, spin-polarised): 4.2 min on 4 vCPUs (Intel Xeon 6975P-C).", "PBEsol+U single point with band energies, 2 runs (40 atoms, 75 k-points, spin-polarised): 39 s (bands at 10 k-points) and 58 s (bands at 54 k-points) on 16 vCPUs (AMD EPYC).", "PBEsol+U DFPT Γ-point phonons, permittivity and Born charges with their ground state (40 atoms, 32 k-points, further k-points of its own for the field's response, spin-polarised): 6.2 min on 16 vCPUs (AMD EPYC).", "PBEsol+U single point with Berry-phase polarisation, 5 runs (40 atoms, 48 k-points, spin-polarised): 51 s to 2.1 min each on 4 vCPUs (Intel Xeon), summing to 6.7 min.", "PBEsol+U single point with Berry-phase polarisation, 4 runs (40 atoms, 48 k-points, spin-polarised): 4 to 5 s each on one H100 GPU, summing to 18 s.", "Together these used 44 vCPU-hours and 34 s of an H100."]}}